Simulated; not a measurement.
{"formula": "SrCu2Si", "space_group": "Cmcm", "property": "plasma frequency and Fermi velocity", "method": {"name": "r²SCAN", "program": "The DFT code and BoltzTraP2 26.3.1", "known_error": "In our tests on 28 metals, its plasma frequencies missed the measured ones by 13% in the median and were mostly too high, most of all in the magnets Fe and FeSn, at 1.7 and 2.6 times the measured."}, "notes": ["BoltzTraP2 interpolated the bands from 600 irreducible k-points. The sums over the Fermi surface are at 300 K, without spin–orbit coupling. The plasma frequency is Drude's, unscreened. All electrons are taken to have one mean free path λ, which isn't calculated. Correlations that make electrons heavier are left out."], "values": {"plasma_frequency_eV": 5.05, "rms_fermi_velocity_1e5_m_per_s": 6.44, "resistivity_times_mean_free_path_1e-16_ohm_m2": 13.1, "lowest_plasma_frequency_eV": 4.45, "highest_plasma_frequency_eV": 5.37, "resistivity_times_mean_free_path_along_best_axis_1e-16_ohm_m2": 11.3, "resistivity_times_mean_free_path_along_worst_axis_1e-16_ohm_m2": 15.1}, "structure": {"cell": {"a": 4.209, "b": 17.297, "c": 4.183}, "sites": [["Sr", "4c", 0, 0.1061, 0.25], ["Cu", "4c", 0, 0.459, 0.25], ["Cu", "4c", 0, 0.7508, 0.25], ["Si", "4c", 0, 0.3192, 0.25]], "relaxed_in": "r²SCAN", "starting_structure": "a calculated one, made by putting other elements into a structure from the Materials Project or the Crystallography Open Database and relaxing it with the learned potential PET-OMat"}, "ground_state": {"method": "r²SCAN", "program": "dft", "energy_above_hull_meV_per_atom": 81, "magnetic_order": "none"}, "notes_on_the_results": {"notes": ["The plasma frequency is 5.37 eV along b, 5.27 along c and 4.45 along a, with a root mean square of 5.05. On their own k-mesh, these sums have 0.45 states per eV and atom at the Fermi level.", "The resistivity times λ is 11.3 × 10⁻¹⁶ Ω m² along c, 13.3 along b and 15.1 along a, with a harmonic mean of 13.1.", "The remaining notes are on the crystal's structure and ground state.", "Another structure of this formula, one from Alexandria in space group P6_3/mmc, lies 77 meV per atom below the crystal."]}, "run_times": {"this_property": ["r²SCAN single point with band energies, 5 runs (8 atoms, 320 k-points): from 13 s (bands at 102 k-points) to 41 s (bands at 238 k-points) on 4 vCPUs (Intel Xeon), summing to 2.4 min.", "BoltzTraP2, band interpolation and Boltzmann transport, 3 runs (8 atoms, 5 bands): from 6 s (102 irreducible k-points) to 7 s (600 irreducible k-points) on 4 vCPUs (Intel Xeon), summing to 19 s.", "Together these used 11 vCPU-minutes."]}}